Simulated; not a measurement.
{"formula": "LaBi5O9", "space_group": "Cm", "property": "phonon spectrum", "method": {"name": "harmonic phonons by finite displacements in r²SCAN+rVV10", "program": "Our DFT code for the forces and phonopy 4.13 for the interpolation, with our own scripts for the force constants and sums", "known_error": "In our tests of r²SCAN, 11 of 136 crystals with a measured structure had an imaginary mode, and in 7 crystals whose lowest mode was at 20i to 73i cm⁻¹, VASP's lay within 9 cm⁻¹ of it."}, "notes": ["The force constants are from frozen waves at 6 distinct wavevectors, on a superlattice that is at least 7 Å across.", "The LO–TO splitting is from Born charges and ε∞ found by perturbation theory in our DFT code with r²SCAN.", "The optical frequencies at Γ are without the shift of the longitudinal modes.", "The zone's boundary is listed only where a wave doubles the cell.", "The dispersion's lines are in the reciprocal axes of the conventional cell, and run from Γ up to the wave that doubles the primitive cell. A point with * is interpolated, which is least sure for the lowest branches, and can make a real mode imaginary. At ζ = 0 the longitudinal modes have their shift for that direction. On a superlattice under 10 Å across, a low mode with * can be off by half or more, as one was in our test of HfVGe.", "A negative frequency is an imaginary one.", "Wavevectors q are in the reciprocal axes of the conventional cell.", "The vibrations are calculated without spin–orbit coupling, which can shift them with such heavy atoms.", "The remaining notes are on the crystal's structure and ground state.", "The gap in r²SCAN+rVV10 is typically 20 to 30% too narrow, by our tests."], "caution": "Some of these results are doubtful; see the notes after them.", "structure": {"cell": {"a": 18.381, "b": 3.945, "c": 6.868, "beta": 98.83}, "sites": [["La", "2a", 0, 0, 0], ["Bi", "2a", 0.1603, 0, 0.4191], ["Bi", "2a", 0.3268, 0, 0.0875], ["Bi", "2a", 0.494, 0, 0.5027], ["Bi", "2a", 0.6639, 0, 0.8799], ["Bi", "2a", 0.8231, 0, 0.6035], ["O", "2a", 0.0418, 0, 0.3732], ["O", "2a", 0.133, 0, 0.0575], ["O", "2a", 0.2248, 0, 0.7384], ["O", "2a", 0.3374, 0, 0.4284], ["O", "2a", 0.4417, 0, 0.1295], ["O", "2a", 0.5451, 0, 0.8274], ["O", "2a", 0.6304, 0, 0.541], ["O", "2a", 0.8439, 0, 0.9406], ["O", "2a", 0.9374, 0, 0.6509]], "relaxed_in": "r²SCAN+rVV10", "starting_structure": "a calculated one from the Alexandria database"}, "values": {"has_imaginary_modes": true, "most_imaginary_frequency_cm-1": -129, "most_imaginary_at": "q = (1/2, 1/2, 0)", "highest_frequency_cm-1": 625, "optical_frequencies_at_gamma_cm-1": [-116, 27, 44, 57, 59, 65, 66, 83, 84, 93, 103, 112, 117, 124, 143, 149, 156, 163, 199, 208, 220, 236, 246, 255, 262, 300, 312, 318, 345, 349, 357, 372, 384, 391, 405, 410, 447, 458, 485, 500, 550, 608], "highest_longitudinal_frequency_at_gamma_cm-1": 625, "frequencies_at_zone_boundary_cm-1": {"q = (1/2, 1/2, 0)": [-129, -83, 26, 48, 63, 66, 70, 79, 89, 92, 102, 105, 115, 118, 126, 133, 135, 140, 143, 148, 166, 171, 176, 188, 192, 215, 246, 248, 263, 282, 300, 326, 333, 366, 374, 397, 406, 413, 430, 462, 463, 507, 537, 545, 550], "q = (1/2, 1/2, 1/2)": [-126, -51, -27, 47, 57, 59, 65, 77, 79, 88, 98, 99, 107, 112, 118, 124, 141, 152, 159, 162, 181, 184, 192, 196, 206, 211, 248, 252, 254, 272, 295, 323, 326, 366, 373, 396, 405, 415, 427, 455, 458, 508, 535, 546, 553], "q = (1, 0, 0)": [-115, 21, 23, 28, 41, 50, 52, 60, 70, 76, 81, 83, 89, 98, 114, 127, 131, 151, 155, 164, 177, 195, 197, 235, 244, 257, 265, 282, 302, 318, 331, 338, 346, 348, 382, 384, 396, 400, 415, 447, 458, 513, 543, 577, 625], "q = (1, 0, 1/2)": [-114, -92, 19, 37, 44, 46, 54, 65, 67, 70, 84, 85, 96, 110, 110, 117, 126, 139, 144, 162, 176, 191, 218, 224, 238, 261, 277, 287, 305, 318, 320, 350, 360, 370, 378, 388, 395, 405, 427, 445, 461, 521, 538, 573, 581], "q = (0, 0, 1/2)": [-113, -92, 19, 34, 48, 51, 55, 60, 76, 81, 81, 84, 95, 102, 115, 116, 124, 136, 146, 164, 190, 200, 215, 218, 249, 258, 267, 289, 303, 318, 333, 350, 351, 374, 378, 391, 393, 417, 445, 447, 466, 499, 519, 569, 586]}, "dispersion_cm-1": {"(ζ, 0, 0)": {"ζ = 0": [-116, 0, 0, 0, 27, 45, 57, 60, 66, 78, 83, 88, 94, 107, 112, 123, 141, 149, 152, 158, 173, 202, 220, 236, 240, 253, 262, 279, 306, 312, 320, 345, 349, 359, 381, 384, 394, 405, 410, 447, 463, 499, 549, 578, 625], "ζ = 1/2*": [-116, 14, 16, 27, 32, 44, 54, 60, 68, 77, 82, 86, 94, 100, 113, 124, 136, 150, 154, 160, 175, 199, 206, 238, 248, 249, 265, 280, 304, 314, 324, 342, 348, 354, 381, 384, 396, 400, 413, 447, 460, 506, 546, 577, 625], "ζ = 1": [-115, 21, 23, 28, 41, 50, 52, 60, 70, 76, 81, 83, 89, 98, 114, 127, 131, 151, 155, 164, 177, 195, 197, 235, 244, 257, 265, 282, 302, 318, 331, 338, 346, 348, 382, 384, 396, 400, 415, 447, 458, 513, 543, 577, 625]}, "(0, ζ, 0)": {"ζ = 0": [-67, 0, 0, 0, 44, 49, 59, 64, 65, 77, 84, 93, 96, 103, 117, 124, 136, 143, 156, 163, 166, 199, 208, 235, 246, 255, 262, 275, 300, 318, 339, 349, 357, 370, 372, 391, 405, 409, 433, 458, 485, 500, 503, 550, 608], "ζ = 1/2*": [-129, -83, 26, 48, 63, 66, 69, 78, 91, 95, 97, 106, 115, 119, 127, 133, 134, 135, 144, 148, 167, 171, 177, 187, 193, 215, 246, 248, 263, 282, 300, 326, 333, 366, 374, 398, 405, 413, 430, 461, 464, 508, 537, 545, 550], "ζ = 1": [-115, 21, 23, 28, 41, 50, 52, 60, 70, 76, 81, 83, 89, 98, 114, 127, 131, 151, 155, 164, 177, 195, 197, 235, 244, 257, 265, 282, 302, 318, 331, 338, 346, 348, 382, 384, 396, 400, 415, 447, 458, 513, 543, 577, 625]}, "(0, 0, ζ)": {"ζ = 0": [-116, 0, 0, 0, 27, 51, 57, 65, 65, 66, 83, 86, 97, 108, 112, 119, 134, 149, 150, 159, 189, 199, 220, 230, 236, 255, 262, 295, 311, 312, 344, 345, 349, 372, 384, 389, 404, 409, 444, 447, 462, 500, 516, 551, 608], "ζ = 1/4*": [-115, -32, 13, 27, 31, 51, 56, 63, 70, 74, 80, 81, 90, 110, 114, 115, 129, 144, 155, 171, 177, 199, 216, 217, 241, 248, 267, 293, 309, 325, 339, 344, 350, 369, 381, 391, 398, 415, 445, 446, 464, 499, 518, 558, 600], "ζ = 1/2": [-113, -92, 19, 34, 48, 51, 55, 60, 76, 81, 81, 84, 95, 102, 115, 116, 124, 136, 146, 164, 190, 200, 215, 218, 249, 258, 267, 289, 303, 318, 333, 350, 351, 374, 378, 391, 393, 417, 445, 447, 466, 499, 519, 569, 586]}}, "density_of_states": {"bin_width_cm-1": 40, "percent_of_modes": [3, 12, 13, 11, 8, 6, 6, 5, 7, 7, 5, 4, 2, 5, 2, 0], "percent_imaginary": 4.1}, "mean_frequency_cm-1": null, "zero_point_energy_meV_per_atom": null, "vibrational_entropy_J_per_K_mol_atoms": null, "isochoric_heat_capacity_J_per_K_mol_atoms": null}, "ground_state": {"method": "r²SCAN+rVV10", "program": "our DFT code", "energy_above_hull_meV_per_atom": 76, "magnetic_order": "none"}, "notes_on_the_results": {"notes": ["There are imaginary modes at 6 of the 6 wavevectors that were calculated. The lowest calculated mode is 129i cm⁻¹ at q = (1/2, 1/2, 0). It has 77% of its kinetic energy on O and 23% on Bi. O moves furthest. So the crystal would distort at 0 K, unless zero-point motion prevents it. Heat can make such a structure stable, which harmonic phonons can't show.", "The sums over the modes don't count as values, since they need every mode to be real. With every imaginary mode, which is 4.1% of all, taken as a real one of the same size, the sums over the zone give a mean frequency of 237 cm⁻¹, a zero-point energy of 44.0 meV per atom, and at 298 K an entropy of 30.2 and a heat capacity of 21.7 J/(K·mol of atoms)."]}, "run_times": {"this_property": ["Our DFT code, r²SCAN+rVV10 single point, 245 runs: from 11 s (15 atoms, 120 k-points) to 58 s (30 atoms, 60 k-points) on 16 vCPUs, summing to 1.8 h.", "Our DFT code, r²SCAN DFPT permittivity and Born charges with their ground state (15 atoms, 80 k-points, further k-points of its own for the field's response): 37 s on 16 vCPUs (AMD EPYC).", "phonopy, phonon spectrum and thermal properties from given force constants (15 atoms): 7 s on 4 vCPUs (AMD EPYC).", "phonopy, phonon density of states from given force constants (15 atoms): 4 s on 4 vCPUs (AMD EPYC).", "phonopy, phonon dispersion from given force constants (15 atoms): 2 s on 4 vCPUs (AMD EPYC).", "Together these used 30 vCPU-hours."]}}